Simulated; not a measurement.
{"formula": "Sc2Rh5SiB2", "space_group": "P4/mbm", "property": "Bader charges", "method": {"name": "r²SCAN, with Bader's analysis of the density", "program": "our DFT code", "known_error": "In our tests on over 100 crystals, our DFT code's and VASP's mean charges of an element differed by 0.01 e in the median, and by about 0.3 e at most, in perchlorates, where our DFT code's match a calculation with all the electrons."}, "notes": ["Sites are numbered by element in the order of the structure's list, and are given only where an element's atoms differ by 0.05 e or more.", "A Bader charge is not an oxidation state: in a salt it's usually smaller, and in an alloy it also counts how the atoms share the space.", "Our own script averages the atoms' charges, and gives any maximum of the density on a bond between two like atoms of a non-metal or metalloid to those atoms.", "Electrons between the atoms, as in an electride, count as an atom's unless the density has a maximum there."], "structure": {"cell": {"a": 9.106, "c": 3.105}, "sites": [["Sc", "4g", 0.1745, 0.6745, 0], ["Rh", "2c", 0, 0.5, 0.5], ["Rh", "8j", 0.071, 0.2123, 0.5], ["Si", "2a", 0, 0, 0], ["B", "4g", 0.3759, 0.8759, 0]], "relaxed_in": "r²SCAN", "starting_structure": "a calculated one from the Materials Cloud three-dimensional crystals database, as copied in the data set Massive Atomic Diversity"}, "values": {"mean_charges_e": {"Sc": 1.64, "Rh": -0.67, "Si": 0.42, "B": -0.18}, "charges_of_unlike_sites_e": {"Rh1": -0.61, "Rh2": -0.69}, "mean_basin_volumes_Å3": {"Sc": 9.6, "Rh": 16.4, "Si": 12.2, "B": 7.7}}, "ground_state": {"method": "r²SCAN", "program": "our DFT code", "energy_above_hull_meV_per_atom": 0, "magnetic_order": "none"}, "run_times": {"this_property": ["Our DFT code, r²SCAN single point with Bader charges (20 atoms, 352 k-points): 22 s on 16 vCPUs (AMD EPYC)."]}}